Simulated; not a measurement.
{"formula": "Ag3GeO4", "space_group": "P-43n", "property": "electric field gradients and quadrupole couplings", "method": {"name": "r²SCAN", "program": "dft", "known_error": "In our tests on 74 crystals, none a known magnet or with a U, 83 quadrupole couplings lay typically 10% from the measured ones, but small ones can be far off, and in four salts with nearly degenerate d orbitals Fe's Mössbauer splittings were mostly 1.6 to 3 times too large."}, "notes": ["The gradients are for atoms at rest. Vzz is the tensor's principal value of largest size. A coupling is the size of eQVzz/h, for the isotope's tabulated quadrupole moment Q (Stone, IAEA, INDC(NDS)-0833, 2021).", "The gradients are those of the magnetic state, whose order, uneven filling of the orbitals or slight distortion can give a site a gradient or an asymmetry that the structure's symmetry forbids. Where it makes a site's atoms differ, the largest is given. An NQR line leaves out the hyperfine field of that order, which would split it.", "The remaining notes are on the crystal's structure and ground state.", "Without a U, r²SCAN can turn an insulating oxide or halide with moments into a metal.", "r²SCAN can give a metal moments that are too large, or that the real one lacks, and can choose the wrong order."], "caution": "Some of these results are doubtful; see the notes after them.", "structure": {"cell": {"a": 6.029}, "sites": [["Ag", "6c", 0.25, 0.5, 0], ["Ge", "2a", 0, 0, 0], ["O", "8e", 0.1696, 0.1696, 0.1696]], "relaxed_in": "r²SCAN", "starting_structure": "a calculated one, made by putting other elements into a structure from the Materials Project or the Crystallography Open Database and relaxing it with the learned potential PET-OMat"}, "values": {"sites": {"Ag": {"Vzz_1e21_V_per_m2": 10.5, "asymmetry": 0.0}, "Ge": {"Vzz_1e21_V_per_m2": 0.0}, "O": {"Vzz_1e21_V_per_m2": 5.35, "asymmetry": 0.0, "Vzz_axis": "along ⟨111⟩ (towards a neighbouring Ge)", "isotope": "17O", "quadrupole_coupling_size_MHz": 3.31, "highest_NQR_line_MHz": 0.994}}}, "ground_state": {"method": "r²SCAN", "program": "dft", "energy_above_hull_meV_per_atom": 21, "magnetic_order": "ferromagnetic"}, "notes_on_the_results": {"notes": ["Among the atoms of O, Vzz lies along 4 different directions.", "By Löwdin's projections, O's p orbital along the axis of Vzz holds 1.59 electrons, and the two across it 1.74 each on average. These counts move charge from anions to cations, so they compare only between sites with like neighbours, and to about 0.03 electron. In our tests an imbalance of under 0.2 electron followed the gradient poorly.", "At Ag, a coarser mesh of k-points may change the gradient by up to a quarter, or by 0.04 × 10²¹ V/m² where it is small.", "The remaining notes are on the crystal's structure and ground state.", "The Ag ions lie on a symmetry axis and, by a rough count from the net moment, may have their d level partly filled, and no run started from a Jahn–Teller distortion that alternates from ion to ion. So r²SCAN could have missed a gap that needs such a distortion, or an order of the orbitals or charges."]}, "run_times": {"this_property": ["r²SCAN single point with electric field gradients, 2 runs (16 atoms, spin-polarised): 30 s (500 k-points) and 35 s (864 k-points) on 16 vCPUs (AMD EPYC).", "r²SCAN single point (16 atoms, 500 k-points, spin-polarised): 33 s on 16 vCPUs (AMD EPYC).", "Together these used 26 vCPU-minutes."]}}